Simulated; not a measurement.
{"formula": "Na2AuBi", "space_group": "Cmcm", "property": "electronic permittivity and Born charges", "method": {"name": "HSE06 perturbation theory, with the ions held, on the structure from r²SCAN+rVV10", "program": "dft", "known_error": "In our tests of HSE06 on 19 crystals without moments, the electronic permittivity was typically 2% from the measured one, and at worst 35% too low."}, "notes": ["The structure's stability wasn't tested in HSE06.", "The remaining notes are on the crystal's structure and ground state.", "The ground state's two gaps alone don't show whether spin–orbit coupling has inverted the bands.", "Without spin–orbit coupling, the gap in r²SCAN+rVV10 of a compound of Pb, Bi or Po can be far wider than the real one, as it is in PbTe and Bi₂Te₃.", "With spin–orbit coupling a gap in r²SCAN+rVV10 is usually too narrow, unless the bands are inverted, so it needn't be nearer the real one than the gap without."], "caution": "Some of these results are doubtful; see the notes after them.", "structure": {"cell": {"a": 9.35, "b": 7.644, "c": 5.822}, "sites": [["Na", "8g", 0.1798, 0.3265, 0.25], ["Au", "4a", 0, 0, 0], ["Bi", "4c", 0, 0.6913, 0.25]], "relaxed_in": "r²SCAN+rVV10", "starting_structure": "a calculated one from the Materials Project"}, "values": {"electronic_permittivity": null, "refractive_index": null, "principal_refractive_indices": null, "birefringence": null, "reflectance_below_the_gap": null, "electronic_polarisability_Å3_per_formula_unit": null, "electronic_permittivity_tensor": null, "born_charges_e": null}, "ground_state": {"method": "r²SCAN+rVV10", "program": "dft", "energy_above_hull_meV_per_atom": 0, "magnetic_order": "none"}, "notes_on_the_results": {"notes": ["The numbers that follow are only as calculated, and are too unsure to count as results. The response to a field didn't converge with the k-points of our usual mesh, and no finer one was run.", "Electronic permittivity ε∞, with the ions held: 7.42 along a, 14.32 along b and 16.90 along c, with a mean of 12.88. Well below the gap and above the vibrations, the mean gives a refractive index of 3.589, and the birefringence is 1.387.", "Born charges in e, as means over directions: Na +1.20, Au +0.49 (principal values −0.72, −0.40 and +2.59), Bi −2.89 (principal values −3.67, −3.21 and −1.77).", "Where the gap without exact exchange is narrow or closed, as it is here, HSE06's electronic permittivity can be far off.", "Spin–orbit coupling more than halves the gap in r²SCAN+rVV10, so these values, which leave it out, may be far off.", "The remaining notes are on the crystal's structure and ground state.", "Learned potentials relaxed some other structures of this formula and put them higher, and DFT didn't calculate them, so one may still be lower."]}, "run_times": {"this_property": ["HSE06 single point (8 atoms, 36 k-points): 13 s on 16 vCPUs (Intel Xeon).", "HSE06 DFPT permittivity and Born charges with their ground state (8 atoms, 36 k-points): 15 min on 16 vCPUs (Intel Xeon).", "Together these used 3.9 vCPU-hours."]}}